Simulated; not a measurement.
{"formula": "NiRh2S4", "space_group": "Imma", "property": "Bader charges", "method": {"name": "r²SCAN, with Bader's analysis of the density", "program": "our DFT code", "known_error": "In our tests on over 100 crystals, our DFT code's and VASP's mean charges of an element differed by 0.01 e in the median, and by about 0.3 e at most, in perchlorates, where our DFT code's match a calculation with all the electrons."}, "notes": ["Sites are numbered by element in the order of the structure's list, and are given only where an element's atoms differ by 0.05 e or more.", "A Bader charge is not an oxidation state: in a salt it's usually smaller, and in an alloy it also counts how the atoms share the space.", "Our own script averages the atoms' charges, and gives any maximum of the density on a bond between two like atoms of a non-metal or metalloid to those atoms.", "Electrons between the atoms, as in an electride, count as an atom's unless the density has a maximum there."], "structure": {"cell": {"a": 6.806, "b": 6.888, "c": 9.663}, "sites": [["Ni", "4c", 0.25, 0.25, 0.25], ["Rh", "4a", 0, 0, 0], ["Rh", "4e", 0, 0.25, 0.6273], ["S", "8h", 0, 0.0221, 0.2442], ["S", "8i", 0.2343, 0.25, 0.0133]], "relaxed_in": "r²SCAN", "starting_structure": "a calculated one from the Alexandria database"}, "values": {"mean_charges_e": {"Ni": 0.69, "Rh": 0.49, "S": -0.42}, "charges_of_unlike_sites_e": {"Rh1": 0.57, "Rh2": 0.4}, "mean_basin_volumes_Å3": {"Ni": 9.6, "Rh": 15.9, "S": 18.0}}, "ground_state": {"method": "r²SCAN", "program": "our DFT code", "energy_above_hull_meV_per_atom": 79, "magnetic_order": "none"}, "notes_on_the_results": {"notes": ["The remaining notes are on the crystal's structure and ground state.", "The crystal lies 79 meV per atom above another structure of this formula, one from the Materials Project in space group Fd-3m."]}, "run_times": {"this_property": ["Our DFT code, r²SCAN single point with Bader charges (14 atoms, 400 k-points): 25 s on 16 vCPUs (Intel Xeon)."]}}